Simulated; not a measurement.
{"material": "amorphous SiO₂/largely crystalline HfO₂ with an oxide layer of 75% Y and 25% Ta", "family": "dipole layers between amorphous silica and largely crystalline hafnia", "design": {"dopant": "Y", "codopant": "Ta", "share": 25}, "added_cations_1e14_per_cm2": {"Ta": 1.81, "Y": 5.44}, "method": "Learned potentials made this structure. NEP89 quenched the two films, and PET-MAD relaxed them, and then, with every mass set to 25 u, melted the middle of the stack at 5000 K, held it at 3200 K for 4.5 ps, cooled it to 1400 K in 9 ps and then to 100 K, and relaxed it. r²SCAN at 500 eV (PAW, Γ point, dipole correction) then relaxed it for up to 12 steps, towards 0.12 eV/Å. Atoms tagged 0 stayed where the potentials put them, and those tagged 2 moved as one body. The undoped stacks' and crystalline oxides' values were calculated beforehand in the DFT code, with the same PAW files. A threshold shift is the vacuum step of a blank, which is the same stack with a layer of HfO₂, less this stack's.", "check_against_measurements": "This method missed its check: for six elements, differences between mean shifts were 0.32 V off, where 0.25 was allowed and predicting no change gives 0.44. That supports a large change's direction, and not its size. The other quantities are unchecked. Measured with Y alone, in other stacks: −0.14 V for 0.1 nm of its oxide, and −0.22 V for 0.7 nm (Zheng et al., IEEE Transactions on Electron Devices, 2022).", "limits": "There is no silicon channel, gate metal or fixed charge, and the layer was put at the interface by hand. The potentials have no explicit long-range electrostatics. PET-MAD's energies favour large dipoles more than r²SCAN's do, so it probably exaggerates differences between layers. The slab's free faces can set its gap. The melt's height is fixed by an assumed volume for each oxide, which the added thickness mostly repeats.", "note": "This is one small glass. Its step scatters from glass to glass by 0.6 to 1.2 V, depending on the layer, so only the mean of many is a prediction. A state's shares are as the DFT code divides it among the atoms, and another division would give other shares.", "zero_of_the_shifts": "The blank only adds HfO₂ to HfO₂, which should shift nothing, yet its vacuum step lies 0.26 ± 0.05 V from that of the stack with no layer, for an unknown cause. So the zero of these shifts is unsure by about that much, and those from the blank were mostly more negative than the measured ones. This layer's mean shift is negative from the blank and positive from the stack with no layer, so the calculation doesn't show which way it moves a threshold.", "threshold_shift_of_all_cells_V": {"mean": -0.205, "standard_error": 0.072, "cells": 128, "mean_from_the_stack_with_no_layer": 0.06}, "r2SCAN": {"vacuum_step_hafnia_less_silica_eV": -2.042, "slab_gap_eV": 4.054, "highest_filled_state_shares": {"O": 0.95, "Si": 0.01, "Hf": 0.02, "Y": 0.02, "Ta": 0.0}, "lowest_empty_state_shares": {"O": 0.36, "Si": 0.0, "Hf": 0.08, "Y": 0.06, "Ta": 0.49}, "threshold_shift_V": 0.362, "largest_force_left_eV_per_angstrom": 0.098, "dopants": {"Ta": {"effective_coordination_number": 4.49, "oxygen_bond_angstrom": 1.909, "share_of_its_oxygens_on_Si": 0.11, "share_of_its_oxygens_on_Hf": 0.67}, "Y": {"effective_coordination_number": 4.58, "oxygen_bond_angstrom": 2.219, "share_of_its_oxygens_on_Si": 0.57, "share_of_its_oxygens_on_Hf": 0.33}}, "Si_O_Si_bridges": 42, "oxygens_on_one_Si": 12, "O_O_bonds": 0}, "structure_from_the_learned_potentials": {"cell_angstrom": [10.5, 10.5, 30.0], "elements": "O O Si O O Si O Si Si O O O Si O O O O O O O O O O Si O O O O O Si Si O Si Si O O O O Si O O O O Si Si O Si Si Si O O Si Si O Si O O O Si O O O Si O Si O O Si O O O Si O O Hf O O O Hf O Hf O O O O O O Hf O O Hf O O O O O Hf O Hf O Hf O Hf O Hf Hf O Hf Hf Hf O Hf O O Hf O O Hf O Hf O Hf O O O O O O O O Hf Hf O Hf O O O O Hf O Hf O O O Y Y Y Y O O O O O O O Ta O O Ta O O Y O O Y O", "tags": "1011100100000111101111000110011001011110001000101000001011010010000110101212212112111221121111211222112222122221212121221122122111121112222112121111111111111111111111", "positions_angstrom": [[7.109, 8.287, 11.867], [4.267, 9.809, 9.034], [2.774, 0.673, 12.184], [0.351, 2.537, 13.836], [1.328, 0.368, 12.811], [1.011, 0.326, 6.987], [6.202, 9.382, 7.114], [4.5, 2.211, 14.139], [4.406, 6.244, 7.456], [1.91, 1.123, 5.886], [3.037, 5.492, 7.847], [6.726, 3.792, 5.426], [10.164, 8.204, 6.874], [1.046, 6.336, 10.26], [9.451, 0.104, 13.978], [3.616, 9.813, 12.474], [9.73, 1.808, 11.678], [7.624, 4.59, 7.844], [2.406, 8.734, 10.454], [0.411, 7.807, 20.86], [3.517, 1.926, 12.857], [2.666, 0.837, 10.564], [8.337, 10.475, 8.105], [10.288, 6.881, 9.416], [7.386, 8.302, 9.153], [1.991, 3.991, 9.638], [8.514, 10.133, 10.805], [5.408, 3.419, 7.708], [9.9, 5.67, 8.41], [3.134, 8.373, 11.877], [5.826, 7.563, 12.712], [10.489, 1.35, 7.693], [3.357, 1.663, 6.412], [1.434, 4.88, 10.872], [8.288, 2.269, 6.773], [0.158, 4.162, 11.523], [2.366, 5.152, 12.189], [0.556, 5.868, 14.2], [8.097, 8.546, 10.587], [9.252, 4.658, 5.922], [2.946, 2.609, 7.694], [0.332, 9.541, 6.261], [4.509, 7.514, 11.738], [2.288, 4.052, 8.022], [7.985, 3.82, 6.454], [8.599, 2.178, 9.408], [8.442, 1.319, 10.846], [4.647, 9.438, 7.493], [2.758, 10.059, 9.564], [0.233, 6.815, 6.24], [1.908, 10.267, 8.212], [6.268, 4.406, 8.698], [8.918, 1.454, 8.011], [4.84, 5.424, 6.09], [9.98, 3.152, 12.584], [10.433, 8.205, 8.489], [2.083, 7.638, 12.868], [6.447, 3.994, 10.195], [7.622, 9.087, 7.768], [9.256, 7.407, 10.595], [4.16, 0.255, 6.64], [5.475, 5.844, 8.664], [0.382, 0.891, 14.016], [4.175, 7.852, 7.246], [10.364, 5.351, 6.878], [8.543, 8.26, 6.715], [1.026, 4.237, 7.021], [2.05, 6.123, 13.485], [3.128, 5.935, 14.633], [4.233, 2.712, 5.496], [7.157, 1.62, 11.781], [5.255, 3.833, 6.112], [8.095, 5.888, 15.803], [6.777, 0.798, 24.513], [7.142, 2.53, 20.407], [6.78, 4.298, 24.523], [1.526, 0.796, 24.514], [3.281, 2.699, 18.622], [2.821, 9.539, 24.145], [2.977, 0.817, 20.475], [7.268, 6.007, 20.536], [9.547, 2.546, 22.754], [5.71, 0.743, 20.914], [0.505, 4.215, 20.85], [3.106, 9.36, 18.924], [9.218, 7.798, 24.566], [6.825, 6.045, 22.562], [4.621, 4.272, 18.964], [5.787, 4.387, 20.709], [6.822, 9.548, 22.556], [1.959, 5.974, 20.474], [0.487, 0.792, 20.881], [5.582, 7.413, 16.414], [5.653, 7.874, 20.99], [6.826, 2.555, 22.56], [8.248, 7.877, 20.382], [9.832, 4.254, 19.134], [1.574, 6.042, 22.562], [2.824, 2.542, 24.147], [6.778, 7.799, 24.515], [6.938, 9.528, 20.484], [8.582, 2.678, 18.964], [8.073, 9.545, 24.14], [4.294, 9.541, 22.754], [0.16, 0.796, 23.04], [8.074, 2.544, 24.144], [5.696, 9.53, 18.864], [8.074, 6.045, 24.147], [2.822, 6.04, 24.149], [0.159, 7.795, 23.041], [3.967, 7.792, 24.572], [4.439, 0.765, 19.053], [3.972, 4.29, 24.574], [8.489, 5.809, 18.686], [5.408, 7.792, 23.044], [2.944, 7.754, 20.841], [4.296, 6.043, 22.761], [9.764, 0.972, 19.079], [1.525, 7.792, 24.517], [0.162, 4.296, 23.044], [3.451, 6.072, 18.909], [1.697, 9.51, 20.418], [9.218, 0.793, 24.565], [9.545, 9.546, 22.748], [5.755, 2.43, 18.981], [3.966, 0.787, 24.567], [1.576, 2.552, 22.56], [8.096, 8.125, 17.657], [3.074, 4.253, 20.614], [0.686, 2.495, 18.79], [4.339, 7.836, 19.401], [5.413, 4.295, 23.048], [0.175, 9.486, 18.906], [1.946, 2.569, 20.423], [6.037, 6.512, 19.001], [4.298, 2.545, 22.76], [1.572, 9.543, 22.558], [9.221, 4.293, 24.568], [5.407, 0.793, 23.042], [7.394, 9.847, 15.471], [9.791, 7.634, 19.002], [1.529, 4.295, 24.522], [0.556, 6.037, 19.027], [9.546, 6.045, 22.758], [4.974, 5.145, 15.114], [6.818, 4.046, 12.233], [5.366, 9.634, 15.891], [7.206, 10.412, 13.385], [8.691, 3.872, 13.169], [8.342, 4.333, 20.738], [5.386, 0.889, 14.425], [8.19, 0.598, 20.326], [5.48, 3.449, 13.785], [5.676, 8.678, 13.854], [9.256, 0.678, 17.291], [6.999, 6.612, 17.292], [1.023, 0.56, 15.481], [4.007, 0.562, 17.083], [10.005, 5.801, 15.801], [3.629, 2.883, 15.35], [10.359, 7.381, 16.683], [9.422, 9.607, 16.047], [5.642, 4.811, 17.219], [10.376, 4.452, 16.956], [2.316, 1.892, 16.697], [6.135, 6.062, 13.224]]}, "structure_after_r2SCAN": {"cell_angstrom": [10.5, 10.5, 30.0], "elements": "O O Si O O Si O Si Si O O O Si O O O O O O O O O O Si O O O O O Si Si O Si Si O O O O Si O O O O Si Si O Si Si Si O O Si Si O Si O O O Si O O O Si O Si O O Si O O O Si O O Hf O O O Hf O Hf O O O O O O Hf O O Hf O O O O O Hf O Hf O Hf O Hf O Hf Hf O Hf Hf Hf O Hf O O Hf O O Hf O Hf O Hf O O O O O O O O Hf Hf O Hf O O O O Hf O Hf O O O Y Y Y Y O O O O O O O Ta O O Ta O O Y O O Y O", "tags": "1011100100000111101111000110011001011110001000101000001011010010000110101212212112111221121111211222112222122221212121221122122111121112222112121111111111111111111111", "positions_angstrom": [[7.121, 8.265, 11.846], [4.267, 9.809, 9.034], [2.829, 0.676, 12.139], [0.382, 2.49, 13.838], [1.377, 0.365, 12.74], [1.011, 0.326, 6.987], [6.202, 9.382, 7.114], [4.596, 2.153, 14.104], [4.406, 6.244, 7.456], [1.91, 1.123, 5.886], [3.037, 5.492, 7.847], [6.726, 3.792, 5.426], [10.164, 8.204, 6.874], [1.051, 6.332, 10.252], [9.516, 0.051, 13.906], [3.682, 9.819, 12.401], [9.77, 1.816, 11.654], [7.624, 4.59, 7.844], [2.394, 8.752, 10.437], [0.716, 7.597, 20.685], [3.579, 1.908, 12.843], [2.701, 0.869, 10.528], [8.337, 10.475, 8.105], [10.288, 6.881, 9.416], [7.386, 8.302, 9.153], [2.015, 3.977, 9.628], [8.524, 10.128, 10.819], [5.408, 3.419, 7.708], [9.9, 5.67, 8.41], [3.176, 8.382, 11.824], [5.828, 7.516, 12.641], [10.489, 1.35, 7.693], [3.357, 1.663, 6.412], [1.498, 4.888, 10.851], [8.288, 2.269, 6.773], [0.279, 4.135, 11.554], [2.508, 5.184, 12.096], [0.675, 5.776, 14.045], [8.112, 8.544, 10.575], [9.252, 4.658, 5.922], [2.946, 2.609, 7.694], [0.332, 9.541, 6.261], [4.533, 7.503, 11.64], [2.288, 4.052, 8.022], [7.985, 3.82, 6.454], [8.599, 2.178, 9.408], [8.474, 1.32, 10.843], [4.647, 9.438, 7.493], [2.763, 10.076, 9.553], [0.233, 6.815, 6.24], [1.908, 10.267, 8.212], [6.268, 4.406, 8.698], [8.918, 1.454, 8.011], [4.84, 5.424, 6.09], [10.049, 3.137, 12.58], [10.433, 8.205, 8.489], [2.159, 7.652, 12.856], [6.452, 3.974, 10.187], [7.622, 9.087, 7.768], [9.264, 7.403, 10.597], [4.16, 0.255, 6.64], [5.475, 5.844, 8.664], [0.44, 0.843, 13.967], [4.175, 7.852, 7.246], [10.364, 5.351, 6.878], [8.543, 8.26, 6.715], [1.026, 4.237, 7.021], [2.172, 6.113, 13.408], [3.228, 5.926, 14.577], [4.233, 2.712, 5.496], [7.209, 1.632, 11.796], [5.255, 3.833, 6.112], [8.26, 5.741, 15.658], [7.099, 0.606, 24.341], [7.428, 2.338, 20.24], [7.102, 4.106, 24.351], [1.848, 0.604, 24.342], [3.543, 2.538, 18.515], [3.144, 9.347, 23.973], [3.261, 0.63, 20.321], [7.573, 5.817, 20.374], [9.87, 2.354, 22.582], [6.0, 0.555, 20.746], [0.801, 4.013, 20.663], [3.37, 9.164, 18.756], [9.541, 7.606, 24.394], [7.148, 5.853, 22.39], [4.893, 4.086, 18.844], [6.094, 4.189, 20.561], [7.144, 9.356, 22.384], [2.237, 5.798, 20.296], [0.781, 0.609, 20.715], [5.739, 7.258, 16.365], [5.94, 7.714, 20.815], [7.148, 2.362, 22.388], [8.534, 7.695, 20.205], [10.097, 4.068, 18.95], [1.896, 5.85, 22.39], [3.146, 2.35, 23.975], [7.1, 7.607, 24.343], [7.215, 9.342, 20.298], [8.861, 2.48, 18.81], [8.396, 9.353, 23.968], [4.616, 9.349, 22.582], [0.482, 0.604, 22.868], [8.397, 2.352, 23.972], [5.954, 9.369, 18.678], [8.396, 5.853, 23.975], [3.145, 5.848, 23.977], [0.481, 7.603, 22.869], [4.29, 7.6, 24.4], [4.695, 0.602, 18.894], [4.294, 4.098, 24.402], [8.736, 5.621, 18.519], [5.73, 7.6, 22.872], [3.24, 7.567, 20.678], [4.619, 5.85, 22.589], [10.028, 0.768, 18.928], [1.848, 7.6, 24.345], [0.485, 4.103, 22.872], [3.71, 5.884, 18.747], [1.983, 9.315, 20.246], [9.541, 0.6, 24.393], [9.868, 9.354, 22.576], [6.03, 2.251, 18.822], [4.289, 0.595, 24.395], [1.899, 2.36, 22.388], [8.303, 7.949, 17.525], [3.369, 4.08, 20.486], [0.96, 2.282, 18.592], [4.61, 7.648, 19.226], [5.735, 4.102, 22.876], [0.462, 9.291, 18.758], [2.229, 2.394, 20.257], [6.29, 6.297, 18.885], [4.621, 2.353, 22.588], [1.894, 9.351, 22.386], [9.544, 4.101, 24.395], [5.73, 0.6, 22.87], [7.478, 9.684, 15.349], [10.062, 7.448, 18.807], [1.852, 4.103, 24.35], [0.817, 5.844, 18.859], [9.869, 5.853, 22.586], [5.054, 5.076, 15.062], [6.896, 4.022, 12.203], [5.453, 9.48, 15.816], [7.236, 10.351, 13.316], [8.786, 3.91, 13.159], [8.647, 4.146, 20.576], [5.46, 0.816, 14.379], [8.475, 0.409, 20.188], [5.582, 3.386, 13.748], [5.64, 8.599, 13.801], [9.381, 0.389, 17.207], [7.203, 6.436, 17.158], [1.125, 0.474, 15.396], [4.143, 0.43, 16.966], [10.161, 5.599, 15.644], [3.74, 2.83, 15.323], [10.527, 7.161, 16.555], [9.507, 9.397, 15.873], [5.869, 4.644, 17.088], [10.573, 4.251, 16.796], [2.437, 1.766, 16.623], [6.151, 6.019, 13.15]]}, "run_times": ["melt and quench of 2 cells with the learned potential PET-MAD, 64 runs (166 atoms): 3,038 to 5,411 s each on 4 vCPUs (AMD EPYC).", "r²SCAN relaxation, 128 runs (166 atoms): 117 to 782 s each on 16 vCPUs (AMD EPYC, Intel Xeon).", "HSE06 single point, 4 runs (166 atoms): 373 to 841 s each on 16 vCPUs (AMD EPYC, Intel Xeon)."]}